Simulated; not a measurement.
{"material": "amorphous Sc₀.₇Sr₀.₃O₁.₃₅ on GaN", "family": "amorphous insulators on GaN and silicon carbide", "design": {"channel": "GaN", "host": "Sc", "guest": "Sr", "share": 0.3, "nitrogen": 0}, "what": "one periodic stack of amorphous Sc₀.₇Sr₀.₃O₁.₃₅ and GaN(0001), with two interfaces", "formula": "Ga120Sc32Sr14H18N120O71", "method": "Quenched from the melt with the learned potential PET-MAD, and partly relaxed in r²SCAN with the channel's inner planes held. The barriers use this stack's line-up, HSE06 edges for the channel, and dielectric-dependent PBE0 edges for the vibrating glass. The channel is two mirrored halves, whose backs are capped with hydrogen and face each other across a gap.", "check_against_measurements": {"summary": "Barriers for holes were compared with 18 photoemission values from three groups, mostly of simple oxides on GaN. A change of insulator within one group's values was 0.63 eV off, against 1.03 eV for predicting no change, but among the metal oxides alone it was hardly better than predicting no change. Barriers for electrons failed the same check (1.6 eV off, no better than no change), and oxynitrides, the interface's own dipole and the other properties are unchecked.", "properties": {"barrier for holes": {"bar": "missed, with an error in a change of 0.63 eV, where 0.5 was allowed and predicting no change gives 1.03", "least_change_taken_as_resolved": "0.65 eV"}}, "failed": {"barrier for electrons": "an error in a change of 1.63 eV, against a bar of 0.50 and 1.60 for predicting no change"}}, "known_limit": "Against 12 measured cases on GaN and SiC, ten of this method's conduction edges were within about 0.8 eV, as often high as low. MgO's was about 3 eV too low, and that of an oxide of Al and Ti 1.5 eV too high. So a change in the barrier for electrons between insulators was no better than predicting none.", "caveats": ["By our own rule, a cell is partly crystallised if its cations' strongest Bragg peak is over half a perfect crystal's. Glassy ones have 0.15 to 0.4 of it, and some lie between.", "The hybrid's gaps of these glasses can miss those of real films by about 2 eV either way. Silica's is 9.9 eV against a measured 8.9 (Afanas'ev and Stesmans, 2000), and MgO's barriers on GaN are 2.3 eV for holes and 0.1 for electrons, against a measured 1.2 and 2.8 (Supardan and colleagues, 2019)."], "quench_ps": 13.8, "partly_crystallised": false, "strongest_bragg_peak_of_the_cations": 0.446, "barriers_ev": {"electrons": 1.328, "holes": 1.042}, "r2scan_gap_at_one_k_point_ev": 2.213, "largest_force_left_ev_angstrom": 0.071, "structure_from_learned_potential": {"lattice_angstrom": [[9.567, 5.524, 0.0], [-9.567, 5.524, 0.0], [0.0, 0.0, 46.513]], "sites_fractional": [["Ga", 0.9997, 0.4976, 0.6028], ["Ga", 0.1637, 0.8307, 0.6019], ["Ga", 0.9991, 0.0012, 0.6043], ["Ga", 0.1682, 0.3345, 0.6046], ["Ga", 0.3339, 0.6666, 0.6055], ["Ga", 0.3319, 0.1664, 0.6039], ["Ga", 0.4988, 0.4998, 0.6036], ["Ga", 0.6664, 0.8317, 0.604], ["Ga", 0.4966, 0.997, 0.6022], ["Ga", 0.6651, 0.332, 0.6033], ["Ga", 0.8364, 0.6693, 0.6027], ["Ga", 0.8324, 0.167, 0.6019], ["N", 0.1673, 0.6646, 0.5898], ["N", 0.3305, 0.9988, 0.5892], ["N", 0.1662, 0.168, 0.59], ["N", 0.3331, 0.5, 0.5901], ["N", 0.4987, 0.8303, 0.5897], ["N", 0.499, 0.333, 0.5899], ["N", 0.6676, 0.666, 0.5899], ["N", 0.8311, 0.9989, 0.5895], ["N", 0.6643, 0.1659, 0.5893], ["N", 0.8337, 0.5001, 0.5895], ["N", 0.9994, 0.8355, 0.5893], ["N", 0.0013, 0.3328, 0.5895], ["Ga", 0.1674, 0.6663, 0.5476], ["Ga", 0.3331, 0.0003, 0.5473], ["Ga", 0.1666, 0.167, 0.548], ["Ga", 0.3331, 0.5, 0.548], ["Ga", 0.4997, 0.8323, 0.5477], ["Ga", 0.4997, 0.3332, 0.5477], ["Ga", 0.6666, 0.6667, 0.5477], ["Ga", 0.833, 0.9994, 0.5476], ["Ga", 0.6663, 0.1667, 0.5473], ["Ga", 0.8335, 0.5, 0.5474], ["Ga", 0.9999, 0.834, 0.5473], ["Ga", 0.0008, 0.3334, 0.5474], ["N", 0.0, 0.5, 0.5336], ["N", 0.1667, 0.8333, 0.5336], ["N", 0.0, 0.0, 0.5336], ["N", 0.1667, 0.3333, 0.5336], ["N", 0.3333, 0.6667, 0.5336], ["N", 0.3333, 0.1667, 0.5336], ["N", 0.5, 0.5, 0.5336], ["N", 0.6667, 0.8333, 0.5336], ["N", 0.5, 0.0, 0.5336], ["N", 0.6667, 0.3333, 0.5336], ["N", 0.8333, 0.6667, 0.5336], ["N", 0.8333, 0.1667, 0.5336], ["Ga", 0.0, 0.5, 0.4915], ["Ga", 0.1667, 0.8333, 0.4915], ["Ga", 0.0, 0.0, 0.4915], ["Ga", 0.1667, 0.3333, 0.4915], ["Ga", 0.3333, 0.6667, 0.4915], ["Ga", 0.3333, 0.1667, 0.4915], ["Ga", 0.5, 0.5, 0.4915], ["Ga", 0.6667, 0.8333, 0.4915], ["Ga", 0.5, 0.0, 0.4915], ["Ga", 0.6667, 0.3333, 0.4915], ["Ga", 0.8333, 0.6667, 0.4915], ["Ga", 0.8333, 0.1667, 0.4915], ["N", 0.1667, 0.6667, 0.4778], ["N", 0.3333, 1.0, 0.4778], ["N", 0.1667, 0.1667, 0.4778], ["N", 0.3333, 0.5, 0.4778], ["N", 0.5, 0.8333, 0.4778], ["N", 0.5, 0.3333, 0.4778], ["N", 0.6667, 0.6667, 0.4778], ["N", 0.8333, 1.0, 0.4778], ["N", 0.6667, 0.1667, 0.4778], ["N", 0.8333, 0.5, 0.4778], ["N", 0.0, 0.8333, 0.4778], ["N", 1.0, 0.3333, 0.4778], ["Ga", 0.1667, 0.6667, 0.4357], ["Ga", 0.3333, 1.0, 0.4357], ["Ga", 0.1667, 0.1667, 0.4357], ["Ga", 0.3333, 0.5, 0.4357], ["Ga", 0.5, 0.8333, 0.4357], ["Ga", 0.5, 0.3333, 0.4357], ["Ga", 0.6667, 0.6667, 0.4357], ["Ga", 0.8333, 1.0, 0.4357], ["Ga", 0.6667, 0.1667, 0.4357], ["Ga", 0.8333, 0.5, 0.4357], ["Ga", 0.0, 0.8333, 0.4357], ["Ga", 1.0, 0.3333, 0.4357], ["N", 0.0, 0.5, 0.4219], ["N", 0.1667, 0.8333, 0.4219], ["N", 0.0, 0.0, 0.4219], ["N", 0.1667, 0.3333, 0.4219], ["N", 0.3333, 0.6667, 0.4219], ["N", 0.3333, 0.1667, 0.4219], ["N", 0.5, 0.5, 0.4219], ["N", 0.6667, 0.8333, 0.4219], ["N", 0.5, 0.0, 0.4219], ["N", 0.6667, 0.3333, 0.4219], ["N", 0.8333, 0.6667, 0.4219], ["N", 0.8333, 0.1667, 0.4219], ["Ga", 0.0, 0.5, 0.3799], ["Ga", 0.1667, 0.8333, 0.3799], ["Ga", 0.0, 0.0, 0.3799], ["Ga", 0.1667, 0.3333, 0.3799], ["Ga", 0.3333, 0.6667, 0.3799], ["Ga", 0.3333, 0.1667, 0.3799], ["Ga", 0.5, 0.5, 0.3799], ["Ga", 0.6667, 0.8333, 0.3799], ["Ga", 0.5, 0.0, 0.3799], ["Ga", 0.6667, 0.3333, 0.3799], ["Ga", 0.8333, 0.6667, 0.3799], ["Ga", 0.8333, 0.1667, 0.3799], ["N", 0.1667, 0.6667, 0.3661], ["N", 0.3333, 1.0, 0.3661], ["N", 0.1667, 0.1667, 0.3661], ["N", 0.3333, 0.5, 0.3661], ["N", 0.5, 0.8333, 0.3661], ["N", 0.5, 0.3333, 0.3661], ["N", 0.6667, 0.6667, 0.3661], ["N", 0.8333, 1.0, 0.3661], ["N", 0.6667, 0.1667, 0.3661], ["N", 0.8333, 0.5, 0.3661], ["N", 0.0, 0.8333, 0.3661], ["N", 1.0, 0.3333, 0.3661], ["H", 0.3333, 1.0, 0.3442], ["H", 0.1667, 0.1667, 0.3442], ["H", 0.3333, 0.5, 0.3442], ["H", 0.5, 0.8333, 0.3442], ["H", 0.6667, 0.6667, 0.3442], ["H", 0.6667, 0.1667, 0.3442], ["H", 0.8333, 0.5, 0.3442], ["H", 0.0, 0.8333, 0.3442], ["H", 1.0, 0.3333, 0.3442], ["Ga", 0.0046, 0.5053, 0.9978], ["Ga", 0.1722, 0.8369, 0.0005], ["Ga", 0.0066, 0.0058, 0.001], ["Ga", 0.171, 0.3358, 0.9978], ["Ga", 0.3329, 0.665, 0.9971], ["Ga", 0.3373, 0.1695, 0.0002], ["Ga", 0.5062, 0.5014, 0.9968], ["Ga", 0.6662, 0.8374, 0.9997], ["Ga", 0.497, 0.9965, 0.0024], ["Ga", 0.6684, 0.3338, 1.0], ["Ga", 0.8349, 0.671, 0.0097], ["Ga", 0.84, 0.1676, 0.0009], ["N", 0.1688, 0.6682, 0.0134], ["N", 0.3337, 0.0032, 0.015], ["N", 0.1717, 0.1711, 0.0142], ["N", 0.3395, 0.5015, 0.0118], ["N", 0.4975, 0.8294, 0.0139], ["N", 0.5041, 0.3365, 0.0134], ["N", 0.6665, 0.6694, 0.0139], ["N", 0.8365, 0.9997, 0.0144], ["N", 0.6699, 0.1672, 0.0137], ["N", 0.836, 0.5021, 0.0135], ["N", 0.0046, 0.8369, 0.0143], ["N", 0.0046, 0.3392, 0.0127], ["Ga", 0.1676, 0.6664, 0.0552], ["Ga", 0.3335, 0.001, 0.0564], ["Ga", 0.1681, 0.1684, 0.0558], ["Ga", 0.3341, 0.5003, 0.0544], ["Ga", 0.4987, 0.8318, 0.0557], ["Ga", 0.5002, 0.3341, 0.0554], ["Ga", 0.6632, 0.6665, 0.0566], ["Ga", 0.8335, 0.9998, 0.056], ["Ga", 0.6672, 0.1666, 0.0558], ["Ga", 0.8341, 0.4975, 0.0566], ["Ga", 0.0034, 0.8365, 0.0571], ["Ga", 0.0015, 0.3344, 0.0551], ["N", 0.0, 0.5, 0.0696], ["N", 0.1667, 0.8333, 0.0696], ["N", 0.0, 0.0, 0.0696], ["N", 0.1667, 0.3333, 0.0696], ["N", 0.3333, 0.6667, 0.0696], ["N", 0.3333, 0.1667, 0.0696], ["N", 0.5, 0.5, 0.0696], ["N", 0.6667, 0.8333, 0.0696], ["N", 0.5, 0.0, 0.0696], ["N", 0.6667, 0.3333, 0.0696], ["N", 0.8333, 0.6667, 0.0696], ["N", 0.8333, 0.1667, 0.0696], ["Ga", 0.0, 0.5, 0.1117], ["Ga", 0.1667, 0.8333, 0.1117], ["Ga", 0.0, 0.0, 0.1117], ["Ga", 0.1667, 0.3333, 0.1117], ["Ga", 0.3333, 0.6667, 0.1117], ["Ga", 0.3333, 0.1667, 0.1117], ["Ga", 0.5, 0.5, 0.1117], ["Ga", 0.6667, 0.8333, 0.1117], ["Ga", 0.5, 0.0, 0.1117], ["Ga", 0.6667, 0.3333, 0.1117], ["Ga", 0.8333, 0.6667, 0.1117], ["Ga", 0.8333, 0.1667, 0.1117], ["N", 0.1667, 0.6667, 0.1254], ["N", 0.3333, 1.0, 0.1254], ["N", 0.1667, 0.1667, 0.1254], ["N", 0.3333, 0.5, 0.1254], ["N", 0.5, 0.8333, 0.1254], ["N", 0.5, 0.3333, 0.1254], ["N", 0.6667, 0.6667, 0.1254], ["N", 0.8333, 1.0, 0.1254], ["N", 0.6667, 0.1667, 0.1254], ["N", 0.8333, 0.5, 0.1254], ["N", 0.0, 0.8333, 0.1254], ["N", 1.0, 0.3333, 0.1254], ["Ga", 0.1667, 0.6667, 0.1675], ["Ga", 0.3333, 1.0, 0.1675], ["Ga", 0.1667, 0.1667, 0.1675], ["Ga", 0.3333, 0.5, 0.1675], ["Ga", 0.5, 0.8333, 0.1675], ["Ga", 0.5, 0.3333, 0.1675], ["Ga", 0.6667, 0.6667, 0.1675], ["Ga", 0.8333, 1.0, 0.1675], ["Ga", 0.6667, 0.1667, 0.1675], ["Ga", 0.8333, 0.5, 0.1675], ["Ga", 0.0, 0.8333, 0.1675], ["Ga", 1.0, 0.3333, 0.1675], ["N", 0.0, 0.5, 0.1813], ["N", 0.1667, 0.8333, 0.1813], ["N", 0.0, 0.0, 0.1813], ["N", 0.1667, 0.3333, 0.1813], ["N", 0.3333, 0.6667, 0.1813], ["N", 0.3333, 0.1667, 0.1813], ["N", 0.5, 0.5, 0.1813], ["N", 0.6667, 0.8333, 0.1813], ["N", 0.5, 0.0, 0.1813], ["N", 0.6667, 0.3333, 0.1813], ["N", 0.8333, 0.6667, 0.1813], ["N", 0.8333, 0.1667, 0.1813], ["Ga", 0.0, 0.5, 0.2234], ["Ga", 0.1667, 0.8333, 0.2234], ["Ga", 0.0, 0.0, 0.2234], ["Ga", 0.1667, 0.3333, 0.2234], ["Ga", 0.3333, 0.6667, 0.2234], ["Ga", 0.3333, 0.1667, 0.2234], ["Ga", 0.5, 0.5, 0.2234], ["Ga", 0.6667, 0.8333, 0.2234], ["Ga", 0.5, 0.0, 0.2234], ["Ga", 0.6667, 0.3333, 0.2234], ["Ga", 0.8333, 0.6667, 0.2234], ["Ga", 0.8333, 0.1667, 0.2234], ["N", 0.1667, 0.6667, 0.2371], ["N", 0.3333, 1.0, 0.2371], ["N", 0.1667, 0.1667, 0.2371], ["N", 0.3333, 0.5, 0.2371], ["N", 0.5, 0.8333, 0.2371], ["N", 0.5, 0.3333, 0.2371], ["N", 0.6667, 0.6667, 0.2371], ["N", 0.8333, 1.0, 0.2371], ["N", 0.6667, 0.1667, 0.2371], ["N", 0.8333, 0.5, 0.2371], ["N", 0.0, 0.8333, 0.2371], ["N", 1.0, 0.3333, 0.2371], ["H", 0.3333, 1.0, 0.259], ["H", 0.1667, 0.1667, 0.259], ["H", 0.3333, 0.5, 0.259], ["H", 0.5, 0.8333, 0.259], ["H", 0.6667, 0.6667, 0.259], ["H", 0.6667, 0.1667, 0.259], ["H", 0.8333, 0.5, 0.259], ["H", 0.0, 0.8333, 0.259], ["H", 1.0, 0.3333, 0.259], ["O", 0.8302, 0.1748, 0.642], ["Sc", 0.0161, 0.757, 0.7574], ["O", 0.9897, 0.011, 0.6432], ["O", 0.0025, 0.4957, 0.6434], ["O", 0.6786, 0.3326, 0.9602], ["O", 0.8162, 0.1914, 0.8458], ["O", 0.4865, 0.9872, 0.6418], ["Sc", 0.8452, 0.9685, 0.941], ["O", 0.3373, 0.538, 0.6972], ["Sc", 0.0135, 0.6553, 0.6642], ["O", 0.6642, 0.1502, 0.6899], ["O", 0.1823, 0.848, 0.9611], ["Sc", 0.0111, 0.8777, 0.8988], ["O", 0.0871, 0.1236, 0.8172], ["O", 0.5477, 0.5098, 0.9579], ["O", 0.8327, 0.2663, 0.7406], ["O", 0.1605, 0.2855, 0.756], ["Sc", 0.1741, 0.6972, 0.9378], ["O", 0.6475, 0.1209, 0.7917], ["Sc", 0.6826, 0.2718, 0.8881], ["Sr", 0.8221, 0.5873, 0.9389], ["O", 0.1173, 0.6377, 0.7573], ["Sr", 0.8806, 0.6097, 0.8613], ["Sc", 0.3433, 0.0003, 0.934], ["O", 0.1403, 0.6167, 0.8358], ["Sc", 0.7035, 0.5408, 0.7277], ["Sr", 0.9965, 0.3388, 0.9285], ["O", 0.8732, 0.772, 0.7337], ["Sr", 0.2595, 0.842, 0.8649], ["O", 0.465, 0.7845, 0.8275], ["O", 0.5101, 0.0503, 0.742], ["Sc", 0.0131, 0.9158, 0.8115], ["O", 0.9024, 0.4084, 0.8849], ["O", 0.8347, 0.1524, 0.9613], ["O", 0.3341, 0.6497, 0.6451], ["O", 0.3489, 0.4864, 0.805], ["O", 0.1653, 0.3382, 0.6453], ["O", 0.8067, 0.8642, 0.8018], ["O", 0.8355, 0.5087, 0.7542], ["O", 0.8343, 0.804, 0.9205], ["Sr", 0.1736, 0.1716, 0.8674], ["Sc", 0.503, 0.6752, 0.6705], ["Sc", 0.3193, 0.9885, 0.6603], ["O", 0.4859, 0.9975, 0.9632], ["Sr", 0.8533, 0.111, 0.7973], ["O", 0.0174, 0.0136, 0.9615], ["Sr", 0.4046, 0.5311, 0.7508], ["O", 0.5555, 0.2256, 0.855], ["Sc", 0.6538, 0.9993, 0.6625], ["O", 0.9928, 0.1119, 0.905], ["O", 0.3429, 0.174, 0.9599], ["O", 0.5105, 0.5077, 0.6438], ["O", 0.4709, 0.6174, 0.8677], ["O", 0.1137, 0.6225, 0.696], ["Sc", 0.9915, 0.1936, 0.727], ["Sc", 0.1753, 0.5015, 0.6709], ["O", 0.6619, 0.4419, 0.9008], ["O", 0.1557, 0.8215, 0.642], ["Sc", 0.7294, 0.5418, 0.7956], ["Sc", 0.3198, 0.5817, 0.8389], ["O", 0.5474, 0.8557, 0.6939], ["Sc", 0.6743, 0.2554, 0.8212], ["O", 0.5217, 0.167, 0.9175], ["Sr", 0.8681, 0.8552, 0.6835], ["O", 0.7569, 0.8899, 0.866], ["O", 0.7364, 0.1296, 0.9081], ["O", 0.0569, 0.8883, 0.8541], ["O", 0.1634, 0.3798, 0.8549], ["Sc", 0.1698, 0.3146, 0.7984], ["O", 0.6668, 0.8428, 0.9606], ["Sr", 0.3301, 0.7935, 0.7182], ["O", 0.8481, 0.449, 0.8229], ["Sr", 0.3449, 0.3199, 0.678], ["O", 0.1635, 0.3181, 0.9587], ["O", 0.3322, 0.1569, 0.6434], ["O", 0.0007, 0.5272, 0.9582], ["Sr", 0.4525, 0.9005, 0.7856], ["O", 0.9495, 0.6999, 0.7982], ["O", 0.2615, 0.9556, 0.7002], ["Sc", 0.8063, 0.3122, 0.6697], ["O", 0.8355, 0.0223, 0.7484], ["O", 0.9975, 0.3429, 0.6942], ["O", 0.8324, 0.0473, 0.6925], ["O", 0.3445, 0.3169, 0.9087], ["O", 0.8278, 0.4979, 0.6928], ["Sc", 0.641, 0.2499, 0.7545], ["O", 0.0321, 0.7121, 0.9053], ["Sc", 0.6708, 0.0227, 0.7239], ["Sc", 0.6312, 0.7535, 0.839], ["Sr", 0.2812, 0.115, 0.7376], ["O", 0.6823, 0.5965, 0.8337], ["O", 0.6798, 0.3492, 0.6431], ["Sr", 0.4974, 0.6708, 0.9263], ["O", 0.2007, 0.0265, 0.9091], ["Sc", 0.1851, 0.1764, 0.9367], ["O", 0.0259, 0.3713, 0.802], ["O", 0.6411, 0.6009, 0.7644], ["O", 0.5343, 0.3433, 0.7289], ["O", 0.3279, 0.8347, 0.9116], ["O", 0.5511, 0.8047, 0.7533], ["Sc", 0.6824, 0.5155, 0.6614], ["O", 0.6018, 0.336, 0.7913], ["O", 0.1161, 0.1616, 0.7], ["O", 0.6421, 0.6183, 0.6932], ["O", 0.3101, 0.6498, 0.9579], ["O", 0.8498, 0.6713, 0.6438], ["Sc", 0.9585, 0.4711, 0.7257], ["Sc", 0.0267, 0.5539, 0.7976], ["Sc", 0.6556, 0.145, 0.9466], ["O", 0.1401, 0.9414, 0.7753], ["Sc", 0.7388, 0.8166, 0.7603], ["O", 0.6595, 0.8294, 0.6439], ["Sc", 0.9986, 0.1666, 0.6649], ["Sc", 0.5049, 0.3371, 0.9331], ["Sr", 0.4973, 0.4175, 0.8623], ["Sc", 0.9907, 0.39, 0.8483], ["Sc", 0.8247, 0.076, 0.8778]]}, "structure_after_r2scan": {"lattice_angstrom": [[9.567, 5.524, 0.0], [-9.567, 5.524, 0.0], [0.0, 0.0, 46.513]], "sites_fractional": [["Ga", 0.9999, 0.4985, 0.603], ["Ga", 0.1646, 0.8312, 0.6021], ["Ga", 0.9987, 0.0009, 0.6044], ["Ga", 0.1677, 0.3344, 0.6046], ["Ga", 0.3335, 0.6662, 0.6054], ["Ga", 0.3322, 0.1667, 0.604], ["Ga", 0.4984, 0.4994, 0.6036], ["Ga", 0.6662, 0.8312, 0.604], ["Ga", 0.4963, 0.9969, 0.6018], ["Ga", 0.6657, 0.3327, 0.6029], ["Ga", 0.8366, 0.6697, 0.6029], ["Ga", 0.8322, 0.1671, 0.6017], ["N", 0.1674, 0.665, 0.5897], ["N", 0.3304, 0.9993, 0.5891], ["N", 0.1661, 0.1679, 0.5902], ["N", 0.3328, 0.4998, 0.5901], ["N", 0.4988, 0.83, 0.5896], ["N", 0.4991, 0.3331, 0.5898], ["N", 0.6677, 0.6657, 0.59], ["N", 0.831, 0.9989, 0.5895], ["N", 0.6644, 0.1663, 0.5891], ["N", 0.8345, 0.5012, 0.5895], ["N", 0.9999, 0.8356, 0.5894], ["N", 0.0011, 0.3334, 0.5895], ["Ga", 0.1675, 0.6664, 0.5477], ["Ga", 0.3329, 0.0004, 0.5473], ["Ga", 0.1666, 0.167, 0.5481], ["Ga", 0.333, 0.5, 0.548], ["Ga", 0.4996, 0.8321, 0.5478], ["Ga", 0.4996, 0.3333, 0.5478], ["Ga", 0.6667, 0.6667, 0.5478], ["Ga", 0.8329, 0.9994, 0.5477], ["Ga", 0.6663, 0.1667, 0.5472], ["Ga", 0.8337, 0.5004, 0.5475], ["Ga", 0.9999, 0.8341, 0.5475], ["Ga", 0.0009, 0.3336, 0.5475], ["N", 0.0, 0.5, 0.5336], ["N", 0.1667, 0.8333, 0.5336], ["N", 0.0, 0.0, 0.5336], ["N", 0.1667, 0.3333, 0.5336], ["N", 0.3333, 0.6667, 0.5336], ["N", 0.3333, 0.1667, 0.5336], ["N", 0.5, 0.5, 0.5336], ["N", 0.6667, 0.8333, 0.5336], ["N", 0.5, 0.0, 0.5336], ["N", 0.6667, 0.3333, 0.5336], ["N", 0.8333, 0.6667, 0.5336], ["N", 0.8333, 0.1667, 0.5336], ["Ga", 0.0, 0.5, 0.4915], ["Ga", 0.1667, 0.8333, 0.4915], ["Ga", 0.0, 0.0, 0.4915], ["Ga", 0.1667, 0.3333, 0.4915], ["Ga", 0.3333, 0.6667, 0.4915], ["Ga", 0.3333, 0.1667, 0.4915], ["Ga", 0.5, 0.5, 0.4915], ["Ga", 0.6667, 0.8333, 0.4915], ["Ga", 0.5, 0.0, 0.4915], ["Ga", 0.6667, 0.3333, 0.4915], ["Ga", 0.8333, 0.6667, 0.4915], ["Ga", 0.8333, 0.1667, 0.4915], ["N", 0.1667, 0.6667, 0.4778], ["N", 0.3333, 1.0, 0.4778], ["N", 0.1667, 0.1667, 0.4778], ["N", 0.3333, 0.5, 0.4778], ["N", 0.5, 0.8333, 0.4778], ["N", 0.5, 0.3333, 0.4778], ["N", 0.6667, 0.6667, 0.4778], ["N", 0.8333, 1.0, 0.4778], ["N", 0.6667, 0.1667, 0.4778], ["N", 0.8333, 0.5, 0.4778], ["N", 0.0, 0.8333, 0.4778], ["N", 1.0, 0.3333, 0.4778], ["Ga", 0.1667, 0.6667, 0.4357], ["Ga", 0.3333, 1.0, 0.4357], ["Ga", 0.1667, 0.1667, 0.4357], ["Ga", 0.3333, 0.5, 0.4357], ["Ga", 0.5, 0.8333, 0.4357], ["Ga", 0.5, 0.3333, 0.4357], ["Ga", 0.6667, 0.6667, 0.4357], ["Ga", 0.8333, 1.0, 0.4357], ["Ga", 0.6667, 0.1667, 0.4357], ["Ga", 0.8333, 0.5, 0.4357], ["Ga", 0.0, 0.8333, 0.4357], ["Ga", 1.0, 0.3333, 0.4357], ["N", 0.0, 0.5, 0.4219], ["N", 0.1667, 0.8333, 0.4219], ["N", 0.0, 0.0, 0.4219], ["N", 0.1667, 0.3333, 0.4219], ["N", 0.3333, 0.6667, 0.4219], ["N", 0.3333, 0.1667, 0.4219], ["N", 0.5, 0.5, 0.4219], ["N", 0.6667, 0.8333, 0.4219], ["N", 0.5, 0.0, 0.4219], ["N", 0.6667, 0.3333, 0.4219], ["N", 0.8333, 0.6667, 0.4219], ["N", 0.8333, 0.1667, 0.4219], ["Ga", 0.0, 0.5, 0.3799], ["Ga", 0.1667, 0.8333, 0.3799], ["Ga", 0.0, 0.0, 0.3799], ["Ga", 0.1667, 0.3333, 0.3799], ["Ga", 0.3333, 0.6667, 0.3799], ["Ga", 0.3333, 0.1667, 0.3799], ["Ga", 0.5, 0.5, 0.3799], ["Ga", 0.6667, 0.8333, 0.3799], ["Ga", 0.5, 0.0, 0.3799], ["Ga", 0.6667, 0.3333, 0.3799], ["Ga", 0.8333, 0.6667, 0.3799], ["Ga", 0.8333, 0.1667, 0.3799], ["N", 0.1667, 0.6667, 0.3661], ["N", 0.3333, 1.0, 0.3661], ["N", 0.1667, 0.1667, 0.3661], ["N", 0.3333, 0.5, 0.3661], ["N", 0.5, 0.8333, 0.3661], ["N", 0.5, 0.3333, 0.3661], ["N", 0.6667, 0.6667, 0.3661], ["N", 0.8333, 1.0, 0.3661], ["N", 0.6667, 0.1667, 0.3661], ["N", 0.8333, 0.5, 0.3661], ["N", 0.0, 0.8333, 0.3661], ["N", 1.0, 0.3333, 0.3661], ["H", 0.3333, 1.0, 0.3442], ["H", 0.1667, 0.1667, 0.3442], ["H", 0.3333, 0.5, 0.3442], ["H", 0.5, 0.8333, 0.3442], ["H", 0.6667, 0.6667, 0.3442], ["H", 0.6667, 0.1667, 0.3442], ["H", 0.8333, 0.5, 0.3442], ["H", 0.0, 0.8333, 0.3442], ["H", 1.0, 0.3333, 0.3442], ["Ga", 0.0029, 0.5036, 0.9975], ["Ga", 0.1708, 0.8354, 0.0002], ["Ga", 0.0037, 0.0037, 0.0002], ["Ga", 0.1685, 0.3341, 0.9973], ["Ga", 0.331, 0.6634, 0.9969], ["Ga", 0.3349, 0.1676, 1.0], ["Ga", 0.5043, 0.5, 0.9966], ["Ga", 0.6641, 0.8362, 0.9993], ["Ga", 0.4953, 0.995, 0.0021], ["Ga", 0.6663, 0.3323, 0.9997], ["Ga", 0.8335, 0.6697, 0.0095], ["Ga", 0.8381, 0.1661, 0.0004], ["N", 0.1671, 0.6668, 0.0134], ["N", 0.3323, 0.002, 0.0149], ["N", 0.1693, 0.1691, 0.0138], ["N", 0.3373, 0.4996, 0.0117], ["N", 0.4958, 0.8283, 0.0139], ["N", 0.502, 0.3349, 0.0133], ["N", 0.6649, 0.6683, 0.0137], ["N", 0.8347, 0.9985, 0.0142], ["N", 0.6683, 0.166, 0.0136], ["N", 0.8345, 0.5008, 0.0134], ["N", 0.0033, 0.8359, 0.0141], ["N", 0.0028, 0.3376, 0.0126], ["Ga", 0.1674, 0.6663, 0.0551], ["Ga", 0.3333, 0.0009, 0.0562], ["Ga", 0.1677, 0.1682, 0.0554], ["Ga", 0.3336, 0.4999, 0.0542], ["Ga", 0.4985, 0.8317, 0.0555], ["Ga", 0.4998, 0.3338, 0.0552], ["Ga", 0.6629, 0.6665, 0.0563], ["Ga", 0.8333, 0.9998, 0.0557], ["Ga", 0.667, 0.1663, 0.0556], ["Ga", 0.8339, 0.4973, 0.0563], ["Ga", 0.0033, 0.8365, 0.0567], ["Ga", 0.0013, 0.3342, 0.0549], ["N", 0.0, 0.5, 0.0696], ["N", 0.1667, 0.8333, 0.0696], ["N", 0.0, 0.0, 0.0696], ["N", 0.1667, 0.3333, 0.0696], ["N", 0.3333, 0.6667, 0.0696], ["N", 0.3333, 0.1667, 0.0696], ["N", 0.5, 0.5, 0.0696], ["N", 0.6667, 0.8333, 0.0696], ["N", 0.5, 0.0, 0.0696], ["N", 0.6667, 0.3333, 0.0696], ["N", 0.8333, 0.6667, 0.0696], ["N", 0.8333, 0.1667, 0.0696], ["Ga", 0.0, 0.5, 0.1117], ["Ga", 0.1667, 0.8333, 0.1117], ["Ga", 0.0, 0.0, 0.1117], ["Ga", 0.1667, 0.3333, 0.1117], ["Ga", 0.3333, 0.6667, 0.1117], ["Ga", 0.3333, 0.1667, 0.1117], ["Ga", 0.5, 0.5, 0.1117], ["Ga", 0.6667, 0.8333, 0.1117], ["Ga", 0.5, 0.0, 0.1117], ["Ga", 0.6667, 0.3333, 0.1117], ["Ga", 0.8333, 0.6667, 0.1117], ["Ga", 0.8333, 0.1667, 0.1117], ["N", 0.1667, 0.6667, 0.1254], ["N", 0.3333, 1.0, 0.1254], ["N", 0.1667, 0.1667, 0.1254], ["N", 0.3333, 0.5, 0.1254], ["N", 0.5, 0.8333, 0.1254], ["N", 0.5, 0.3333, 0.1254], ["N", 0.6667, 0.6667, 0.1254], ["N", 0.8333, 1.0, 0.1254], ["N", 0.6667, 0.1667, 0.1254], ["N", 0.8333, 0.5, 0.1254], ["N", 0.0, 0.8333, 0.1254], ["N", 1.0, 0.3333, 0.1254], ["Ga", 0.1667, 0.6667, 0.1675], ["Ga", 0.3333, 1.0, 0.1675], ["Ga", 0.1667, 0.1667, 0.1675], ["Ga", 0.3333, 0.5, 0.1675], ["Ga", 0.5, 0.8333, 0.1675], ["Ga", 0.5, 0.3333, 0.1675], ["Ga", 0.6667, 0.6667, 0.1675], ["Ga", 0.8333, 1.0, 0.1675], ["Ga", 0.6667, 0.1667, 0.1675], ["Ga", 0.8333, 0.5, 0.1675], ["Ga", 0.0, 0.8333, 0.1675], ["Ga", 1.0, 0.3333, 0.1675], ["N", 0.0, 0.5, 0.1813], ["N", 0.1667, 0.8333, 0.1813], ["N", 0.0, 0.0, 0.1813], ["N", 0.1667, 0.3333, 0.1813], ["N", 0.3333, 0.6667, 0.1813], ["N", 0.3333, 0.1667, 0.1813], ["N", 0.5, 0.5, 0.1813], ["N", 0.6667, 0.8333, 0.1813], ["N", 0.5, 0.0, 0.1813], ["N", 0.6667, 0.3333, 0.1813], ["N", 0.8333, 0.6667, 0.1813], ["N", 0.8333, 0.1667, 0.1813], ["Ga", 0.0, 0.5, 0.2234], ["Ga", 0.1667, 0.8333, 0.2234], ["Ga", 0.0, 0.0, 0.2234], ["Ga", 0.1667, 0.3333, 0.2234], ["Ga", 0.3333, 0.6667, 0.2234], ["Ga", 0.3333, 0.1667, 0.2234], ["Ga", 0.5, 0.5, 0.2234], ["Ga", 0.6667, 0.8333, 0.2234], ["Ga", 0.5, 0.0, 0.2234], ["Ga", 0.6667, 0.3333, 0.2234], ["Ga", 0.8333, 0.6667, 0.2234], ["Ga", 0.8333, 0.1667, 0.2234], ["N", 0.1667, 0.6667, 0.2371], ["N", 0.3333, 1.0, 0.2371], ["N", 0.1667, 0.1667, 0.2371], ["N", 0.3333, 0.5, 0.2371], ["N", 0.5, 0.8333, 0.2371], ["N", 0.5, 0.3333, 0.2371], ["N", 0.6667, 0.6667, 0.2371], ["N", 0.8333, 1.0, 0.2371], ["N", 0.6667, 0.1667, 0.2371], ["N", 0.8333, 0.5, 0.2371], ["N", 0.0, 0.8333, 0.2371], ["N", 1.0, 0.3333, 0.2371], ["H", 0.3333, 1.0, 0.259], ["H", 0.1667, 0.1667, 0.259], ["H", 0.3333, 0.5, 0.259], ["H", 0.5, 0.8333, 0.259], ["H", 0.6667, 0.6667, 0.259], ["H", 0.6667, 0.1667, 0.259], ["H", 0.8333, 0.5, 0.259], ["H", 0.0, 0.8333, 0.259], ["H", 1.0, 0.3333, 0.259], ["O", 0.8271, 0.1738, 0.6417], ["Sc", 0.0008, 0.7541, 0.758], ["O", 0.9855, 0.0085, 0.6432], ["O", 0.0011, 0.4978, 0.6435], ["O", 0.6737, 0.33, 0.9601], ["O", 0.7934, 0.1885, 0.8459], ["O", 0.4827, 0.9843, 0.6411], ["Sc", 0.8384, 0.9647, 0.9398], ["O", 0.3316, 0.5353, 0.6972], ["Sc", 0.0129, 0.6581, 0.6645], ["O", 0.6522, 0.1471, 0.688], ["O", 0.1794, 0.8454, 0.961], ["Sc", 0.0067, 0.8755, 0.8996], ["O", 0.0605, 0.1159, 0.8186], ["O", 0.5434, 0.5071, 0.9578], ["O", 0.8122, 0.2588, 0.7383], ["O", 0.1416, 0.2761, 0.7565], ["Sc", 0.1689, 0.6933, 0.9376], ["O", 0.6297, 0.1166, 0.7912], ["Sc", 0.6712, 0.2635, 0.8871], ["Sr", 0.8164, 0.5799, 0.9377], ["O", 0.103, 0.6372, 0.758], ["Sr", 0.866, 0.608, 0.8617], ["Sc", 0.3391, 0.9962, 0.9338], ["O", 0.1186, 0.6072, 0.8362], ["Sc", 0.6927, 0.5388, 0.7281], ["Sr", 0.9908, 0.3345, 0.9272], ["O", 0.8573, 0.7656, 0.7339], ["Sr", 0.2469, 0.8342, 0.8652], ["O", 0.4361, 0.7725, 0.8279], ["O", 0.4976, 0.0474, 0.7412], ["Sc", 0.99, 0.9084, 0.812], ["O", 0.8878, 0.4071, 0.8853], ["O", 0.8312, 0.1499, 0.9609], ["O", 0.33, 0.6468, 0.6451], ["O", 0.3286, 0.4716, 0.8067], ["O", 0.1608, 0.3365, 0.6451], ["O", 0.7856, 0.861, 0.8019], ["O", 0.8215, 0.5014, 0.7547], ["O", 0.8256, 0.7968, 0.9198], ["Sr", 0.1657, 0.1673, 0.8671], ["Sc", 0.4975, 0.6721, 0.6709], ["Sc", 0.3193, 0.9889, 0.6608], ["O", 0.4839, 0.9961, 0.9631], ["Sr", 0.8337, 0.1056, 0.7969], ["O", 0.0098, 0.0074, 0.9609], ["Sr", 0.3894, 0.5207, 0.7521], ["O", 0.5367, 0.2189, 0.855], ["Sc", 0.6491, 0.9957, 0.6619], ["O", 0.9832, 0.0982, 0.9044], ["O", 0.3375, 0.1699, 0.9598], ["O", 0.5079, 0.5055, 0.6436], ["O", 0.4492, 0.607, 0.8678], ["O", 0.1075, 0.619, 0.6963], ["Sc", 0.9778, 0.1885, 0.7265], ["Sc", 0.1699, 0.4995, 0.6711], ["O", 0.6512, 0.436, 0.9003], ["O", 0.1575, 0.8212, 0.642], ["Sc", 0.7125, 0.5371, 0.7965], ["Sc", 0.2957, 0.569, 0.8398], ["O", 0.5424, 0.8548, 0.6937], ["Sc", 0.6549, 0.2491, 0.8211], ["O", 0.5173, 0.163, 0.9175], ["Sr", 0.8577, 0.8532, 0.6839], ["O", 0.7204, 0.8836, 0.8676], ["O", 0.7357, 0.1296, 0.9077], ["O", 0.0384, 0.8833, 0.8548], ["O", 0.138, 0.3704, 0.8571], ["Sc", 0.1486, 0.3043, 0.7987], ["O", 0.6618, 0.8414, 0.9603], ["Sr", 0.3241, 0.79, 0.7187], ["O", 0.8284, 0.4446, 0.8229], ["Sr", 0.3411, 0.319, 0.6783], ["O", 0.1567, 0.3135, 0.9584], ["O", 0.3314, 0.1566, 0.6434], ["O", 0.997, 0.5227, 0.958], ["Sr", 0.4348, 0.8943, 0.7858], ["O", 0.9316, 0.6962, 0.7986], ["O", 0.2498, 0.9496, 0.7], ["Sc", 0.8025, 0.3104, 0.6694], ["O", 0.8162, 0.0171, 0.7479], ["O", 0.9906, 0.3409, 0.6942], ["O", 0.827, 0.0498, 0.692], ["O", 0.3366, 0.3119, 0.9089], ["O", 0.8225, 0.4967, 0.6929], ["Sc", 0.6239, 0.2477, 0.7547], ["O", 0.0288, 0.7094, 0.9052], ["Sc", 0.6627, 0.0326, 0.7227], ["Sc", 0.6051, 0.7463, 0.8396], ["Sr", 0.2618, 0.1086, 0.7372], ["O", 0.6666, 0.596, 0.8342], ["O", 0.6806, 0.3514, 0.6425], ["Sr", 0.4924, 0.6706, 0.9255], ["O", 0.199, 0.0235, 0.9087], ["Sc", 0.1802, 0.1718, 0.9365], ["O", 0.0079, 0.3657, 0.8019], ["O", 0.6272, 0.5957, 0.7644], ["O", 0.5223, 0.3398, 0.7288], ["O", 0.3229, 0.8296, 0.9116], ["O", 0.5255, 0.7876, 0.7547], ["Sc", 0.6805, 0.5149, 0.6615], ["O", 0.5832, 0.3316, 0.7914], ["O", 0.1086, 0.1597, 0.7002], ["O", 0.635, 0.6144, 0.6931], ["O", 0.3066, 0.648, 0.9579], ["O", 0.8483, 0.6716, 0.644], ["Sc", 0.9466, 0.469, 0.7254], ["Sc", 0.0082, 0.5479, 0.7975], ["Sc", 0.6527, 0.1439, 0.9461], ["O", 0.1181, 0.9396, 0.7756], ["Sc", 0.7179, 0.8111, 0.7604], ["O", 0.6561, 0.826, 0.6439], ["Sc", 0.995, 0.1649, 0.6647], ["Sc", 0.499, 0.3339, 0.9329], ["Sr", 0.4871, 0.4145, 0.8627], ["Sc", 0.9709, 0.3869, 0.8485], ["Sc", 0.8174, 0.074, 0.8767]]}, "definitions": "The barrier for holes is the channel's valence edge less the insulator's, and that for electrons is the insulator's conduction edge less the channel's. By our own rule, the glass's valence edge passes over one filled level for every 20 anions, which in oxides usually puts it 0.2 to 0.7 eV under the highest, and with nitrogen can put it further. Its conduction edge passes over up to as many empty levels that are spread over fewer than ten atoms.", "run_times": ["r²SCAN and HSE06 on the channel's crystal (4 atoms): 11 s on 16 vCPUs (Intel Xeon).", "melt, quench and vibrations of the glass with PET-MAD, 6 runs (101 atoms): 1,914 to 1,982 s each on 4 vCPUs (AMD EPYC).", "r²SCAN relaxation of the glass in the DFT code, 6 runs (101 atoms): 205 to 1,225 s each on 16 vCPUs (Intel Xeon).", "levels of the glass in the DFT code, once with HSE06 and twice with dielectric-dependent PBE0, 6 runs (101 atoms): 352 to 1,289 s each on 16 vCPUs (Intel Xeon).", "melt and quench of the insulator on the channel with PET-MAD, 10 runs (285 atoms): 1,134 to 2,320 s each on 16 vCPUs (AMD EPYC).", "r²SCAN relaxation of the stack in the DFT code, 10 runs (375 atoms): 450 to 1,058 s each on 16 vCPUs (Intel Xeon)."]}